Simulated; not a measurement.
{"formula": "K2Mg(SeO4)2·6H2O", "space_group": "P2_1/c", "property": "band gap", "method": {"name": "HSE06, without phonons or spin–orbit coupling, but for the values that name the coupling", "program": "dft"}, "structure": {"cell": {"a": 6.249, "b": 12.328, "c": 9.193, "beta": 103.82}, "sites": [["K", "4e", 0.3368, 0.1624, 0.6365], ["Mg", "2a", 0, 0, 0], ["H", "4e", 0.0028, 0.1883, 0.8597], ["H", "4e", 0.0739, 0.5991, 0.7629], ["H", "4e", 0.097, 0.1225, 0.2488], ["H", "4e", 0.3185, 0.0821, 0.2144], ["H", "4e", 0.3381, 0.5576, 0.3962], ["H", "4e", 0.3399, 0.6401, 0.5269], ["Se", "4e", 0.2788, 0.6339, 0.087], ["O", "4e", 0.035, 0.6747, 0.107], ["O", "4e", 0.0305, 0.1129, 0.8344], ["O", "4e", 0.1683, 0.1065, 0.1673], ["O", "4e", 0.254, 0.5712, 0.9265], ["O", "4e", 0.2899, 0.5675, 0.4894], ["O", "4e", 0.3927, 0.55, 0.2234], ["O", "4e", 0.4457, 0.7387, 0.0951]], "relaxed_in": "r²SCAN", "starting_structure": "a calculated one from the Materials Project"}, "values": {"band_gap_eV": 6.25, "gap_type": "direct", "valence_top_at": "Γ", "conduction_bottom_at": "Γ", "least_direct_gap_eV": 6.25, "band_gap_with_spin_orbit_eV": 6.25}, "ground_state": {"method": "r²SCAN", "program": "dft", "energy_above_hull_meV_per_atom": 0, "band_gap_eV": 4.95, "magnetic_order": "none"}, "notes_on_the_results": {"notes": ["Spin–orbit coupling doesn't change the gap in r²SCAN on this structure, and so is taken not to change HSE06's."], "on_the_method": {"known_error": "In our tests on 19 crystals other than halides to which it gave over 6 eV, HSE06 missed the measured gap, mostly an edge of absorption, by 0.65 eV on average, and was usually too narrow."}}, "run_times": {"this_property": ["HSE06 single point with band energies (62 atoms, 12 k-points, bands at 7 k-points): 43 s on 32 vCPUs (AMD EPYC).", "r²SCAN+SOC single point with band energies (62 atoms, 12 k-points, with a search for the band edges over many further k-points): 37 s on 16 vCPUs (AMD EPYC).", "Together these used 33 vCPU-minutes.", "Of these, the runs added for a study of the band edges with spin–orbit coupling (methods run: r²SCAN+SOC) used 9.9 vCPU-minutes.", "A calculation may also rest on runs that weren't added for it."]}}